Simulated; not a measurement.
{"formula": "HfFe4Cu", "space_group": "F-43m", "property": "magnetic moments under pressure", "method": {"name": "r²SCAN, from cells of slightly less and more volume with the shape and atoms relaxed, at 0 K", "program": "dft", "known_error": "In our tests of r²SCAN on three strongly magnetic metals, the net moment's fall with pressure was within 12% of the measured one in two of them, but three times too small in YFe₂, and in 29 crystals whose d ln m/d ln V was 1 or more, another meta-GGA found no magnetic order in half, and typically differed by a factor of two in the rest."}, "notes": ["The values leave out spin–orbit coupling.", "The remaining notes are on the crystal's structure and ground state.", "r²SCAN puts the magnetic metals Cr, Fe and Co too low in energy beside many of their compounds, so one that has been made can seem unstable, most of all where that element is among its competing phases.", "r²SCAN can give a metal moments that are too large, or that the real one lacks, and can choose the wrong order."], "values": {"log_moment_slope_with_log_volume": 0.87, "hydrostatic_bulk_modulus_GPa": 150}, "structure": {"cell": {"a": 6.851}, "sites": [["Hf", "4a", 0, 0, 0], ["Fe", "16e", 0.6257, 0.6257, 0.6257], ["Cu", "4c", 0.25, 0.25, 0.25]], "relaxed_in": "r²SCAN", "starting_structure": "a calculated one from the Alexandria database"}, "ground_state": {"method": "r²SCAN", "program": "dft", "energy_above_hull_meV_per_atom": 133, "magnetic_order": "ferromagnetic"}, "notes_on_the_results": {"notes": ["With 2% less and more volume (steps of 0.02 in ln V), and the shape and atoms relaxed, in the same magnetic order, the pressure changes by +3.11 and −2.89 GPa, which is a bulk modulus of 150 GPa.", "The integral of the spin density's size, which is 1.98 μB per atom, changes by −1.79% when squeezed and by +1.69% when stretched, so d ln m/d ln V is 0.87. The net moment changes by −0.094 and +0.079 μB per formula unit."]}, "run_times": {"this_property": ["r²SCAN relaxation in a fixed cell, 3 runs (6 atoms, 10×10×10 k-mesh, spin-polarised, 3 steps): 15 to 25 s each on 16 vCPUs (Intel Xeon), summing to 59 s."]}}